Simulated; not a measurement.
{"series": "Ru(CH3C(CH2)CH3)Cl3*, on the clean faces of conductors", "what_changes": "the face", "about": "These values are gathered from the members' own records, and the series may have further members that aren't given here. A pair of members is compared in the methods that have both. The methods disagree on it if two put it in opposite orders, each by more than any stated margin, and it's otherwise too close to tell if one is within that margin. Signs are counted likewise. A percentage is null where the mean size is within the margin. Agreement between methods doesn't show that they're right.", "quantities": [{"quantity": "the energy of Ru(solid) + 4 CH4(g) + 3 HCl(g) → Ru(CH3C(CH2)CH3)Cl3* + 5.5 H2(g), in eV", "methods_and_checks": ["Plane-wave PAW DFT. rev-vdW-DF2 made the structures and vibrations, from starts that learned potentials proposed, and r²SCAN+rVV10, optB88-vdW and RPBE are single points on those structures. optB88-vdW is close kin to rev-vdW-DF2, so their agreement shows little, and RPBE has no dispersion, so it binds large fragments too weakly. A star marks what is adsorbed. Each fragment is alone in its cell on a clean face, where a film that grows is crowded and rough. Energies are electronic, with no zero-point energy unless they say so. Against 9 binding energies of H, O and small molecules on Ru, Rh and Ir, derived from measurements, the mean absolute error was 0.33 eV (29% of the mean size) in rev-vdW-DF2, 0.49 (43%) in r²SCAN+rVV10, 0.33 (29%) in optB88-vdW and 0.29 (25%) in RPBE. In rev-vdW-DF2, all of them were too strong. RPBE's error is mostly that of NH₃ and two alkanes, which it binds too weakly or not at all. In rev-vdW-DF2, 7 differences between them of over 0.2 eV (0.61 on average) were 25% off, and 100% had the right sign. So rev-vdW-DF2 missed our pass mark (0.2 eV and 25%, with differences under 50% off and 85% right in sign). Trends between faces are barely tested. No measured case had a halogen, a precursor or a large ligand, or was on Mo or a compound. In all 26 whole reactions that were checked against tabulated enthalpies (of metal halides, carbonyls and RuO₄), all four methods put the way from the gaseous precursor to the film too far uphill, by a mean 1.6 to 1.9 eV a molecule (47% to 57% of the mean size). Their spread doesn't show this error, and how it's shared among the steps is unknown."], "members": [{"member": "RuAl(100)", "rev-vdW-DF2": -1.49, "r²SCAN+rVV10": -1.3, "optB88-vdW": -1.89, "RPBE": 0.64}, {"member": "RuAl(110)", "rev-vdW-DF2": -0.36, "r²SCAN+rVV10": -0.52, "optB88-vdW": -0.53, "RPBE": 2.56}], "agreement": {"margin": 0.05, "all methods but RPBE": {"on_each_member's_sign": {"agree": 2, "disagree": 0}, "on_each_pair's_order": {"agree": 1, "disagree": 0}}, "all methods": {"on_each_member's_sign": {"agree": 0, "disagree": 2}, "on_each_pair's_order": {"agree": 1, "disagree": 0}}, "r²SCAN+rVV10 against rev-vdW-DF2": {"on_each_member's_sign": {"agree": 2, "disagree": 0}, "on_each_pair's_order": {"agree": 1, "disagree": 0}, "mean_difference": 0.015, "mean_absolute_difference_as_percent_of_the_mean_size": 18.9, "mean_absolute_difference_in_changes_between_members_as_percent_of_their_mean_size": 31.0}, "optB88-vdW against rev-vdW-DF2": {"on_each_member's_sign": {"agree": 2, "disagree": 0}, "on_each_pair's_order": {"agree": 1, "disagree": 0}, "mean_difference": -0.285, "mean_absolute_difference_as_percent_of_the_mean_size": 30.8, "mean_absolute_difference_in_changes_between_members_as_percent_of_their_mean_size": 20.4}, "RPBE against rev-vdW-DF2": {"on_each_member's_sign": {"agree": 0, "disagree": 2}, "on_each_pair's_order": {"agree": 1, "disagree": 0}, "mean_difference": 2.52, "mean_absolute_difference_as_percent_of_the_mean_size": 273.0, "mean_absolute_difference_in_changes_between_members_as_percent_of_their_mean_size": 69.9}}}]}